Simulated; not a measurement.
{"formula": "Sc8Ge3AsTe4", "space_group": "R-3m", "property": "relaxed structure and formation energy", "method": {"name": "r²SCAN", "program": "dft", "known_error": "On compounds other than oxides and halides in our tests, it missed measured formation enthalpies by 0.06 eV per atom and volumes by 1.6% on average. Its competing phases and elements may have used any of our builds. Put on one zero, their energies agreed within 0.13 meV per atom in nine of ten, but about one magnetic run in fifty ended in another state."}, "notes": ["A learned potential took the relaxation's first steps, and DFT finished it. No distortion of lower symmetry was looked for, except any that an order of spins or orbitals brings, so the crystal may be unstable against one.", "The values with spin–orbit coupling rest on a further run, with no atom moved. All the others leave it out.", "The hull is built from a list of measured and predicted phases of these elements, in the same method. Most of those were relaxed by a learned potential and then loosely by DFT, which in a few left the potential's cell as it was.", "In our tests the cohesive energies of 22 transition metals missed by 0.4 eV per atom on average, and a compound carries its elements' errors in proportion.", "The states at the Fermi level are averaged over about 0.1 eV.", "A label such as Sc1 counts that element's sites, in the structure's order.", "The formation energy is relative to hcp Sc (ferromagnetic in r²SCAN, unlike the real metal; the moments lower that metal by about 40 meV per Sc atom), diamond Ge, black As (not its usual form) and trigonal Te.", "Our list of phases has no other structure of this formula, so none was compared."], "values": {"formation_energy_eV_per_atom": -1.279, "energy_above_hull_meV_per_atom": 11, "cohesive_energy_eV_per_atom": 4.77, "band_gap_eV": 0.0, "states_at_fermi_level_per_eV_per_atom": 0.2, "unenhanced_sommerfeld_coefficient_mJ_per_K2_per_mol_of_atoms": 0.48, "density_g_per_cm3": 5.19, "volume_Å3_per_atom": 23.25, "magnetic_order": "none", "formation_energy_with_spin_orbit_eV_per_atom": -1.275, "band_gap_with_spin_orbit_eV": 0.0, "states_at_fermi_level_with_spin_orbit_per_eV_per_atom": 0.21, "dimensions_of_bonding": 3, "is_polar": false, "nearest_neighbours_Å": {"Sc–Ge": 2.72, "Sc–As": 2.75, "Sc–Te": 2.98}, "neighbours": {"Sc1": "3 Ge at 2.73 Å and 3 Te at 2.98 Å", "Sc2": "2 Ge at 2.72 Å, 1 As at 2.75 Å and 3 Te (1 at 2.98 and 2 at 3.00 Å)", "Ge": "6 Sc (4 at 2.72 and 2 at 2.73 Å) [octahedron, angles 85 to 95°]", "As": "6 Sc at 2.75 Å [AsSc₆ octahedron, angles 85 to 95°]", "Te1": "6 Sc at 2.98 Å [TeSc₆ octahedron, angles 84 to 96°]", "Te2": "6 Sc (2 at 2.98 and 4 at 3.00 Å) [TeSc₆ octahedron, angles 84 to 96°]"}, "shortest_distances_of_other_pairs_Å": {"Sc–Sc": 3.7}, "lowest_mixture_of_other_formulas": [{"formula": "Sc2GeTe", "space_group": "P6_3/mmc", "share_of_atoms": 0.75, "formation_energy_eV_per_atom": -1.204, "structure_is_by_analogy": true}, {"formula": "Sc2AsTe", "space_group": "P6_3/mmc", "share_of_atoms": 0.25, "formation_energy_eV_per_atom": -1.547, "structure_is_by_analogy": true}], "energy_above_that_mixture_meV_per_atom": 11}, "structure": {"cell": {"a": 8.018, "c": 20.045}, "sites": [["Sc", "6c", 0, 0, 0.2393], ["Sc", "18h", 0.1651, 0.8349, 0.0947], ["Ge", "9d", 0.5, 0, 0.5], ["As", "3b", 0, 0, 0.5], ["Te", "3a", 0, 0, 0], ["Te", "9e", 0.5, 0, 0]], "relaxed_in": "r²SCAN", "before_relaxation": {"source": "a calculated one from the Alexandria database", "space_group": "R-3m", "cell": {"a": 8.022, "c": 20.086}, "sites": [["Sc", "6c", 0, 0, 0.2397], ["Sc", "18h", 0.1654, 0.8346, 0.0944], ["Ge", "9d", 0.5, 0, 0.5], ["As", "3b", 0, 0, 0.5], ["Te", "3a", 0, 0, 0], ["Te", "9e", 0.5, 0, 0]]}}, "notes_on_the_results": {"notes": ["Through its 3 Te, Sc1 shares edges with 3 Sc, and corners with 9 Sc (Sc–Te–Sc 84 to 180°). Through its 1 As and 3 Te, Sc2 shares edges with 5 Sc, and corners with 10 Sc (Sc–As/Te–Sc 84 to 180°). That count leaves out Ge.", "No lower state came from starting with parallel spins."]}, "run_times": {"relaxation_and_ground_state": ["The learned potential PET-MAD, first guess at the structure, which DFT may not use (16 atoms): 15 s on 4 vCPUs (AMD EPYC).", "r²SCAN single point, 2 runs (16 atoms): 10 s (108 k-points, light settings) and 20 s (3×3×3 k-mesh, spin-polarised) on 4 vCPUs (AMD EPYC).", "r²SCAN single point, 3 runs (16 atoms): from 8 s (108 k-points, spin-polarised, light settings) to 16 s (700 k-points) on 16 vCPUs (AMD EPYC), summing to 36 s.", "r²SCAN relaxation (16 atoms, 5×5×5 k-mesh, 5 steps): 11 s on 16 vCPUs (AMD EPYC).", "r²SCAN single point with band energies (16 atoms, 5×5×5 k-mesh, bands at 65 k-points): 16 s on 16 vCPUs (AMD EPYC).", "r²SCAN single point with density of states (16 atoms, 4×4×4 k-mesh, 8×8×8 k-mesh for the density of states): 12 s on 16 vCPUs (AMD EPYC).", "r²SCAN+SOC single point with density of states (16 atoms, 4×4×4 k-mesh, 8×8×8 k-mesh for the density of states): 36 s on 16 vCPUs (AMD EPYC).", "Together these used 33 vCPU-minutes."]}}